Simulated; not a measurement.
{"formula": "Y5Sn3", "space_group": "P6_3/mcm", "property": "relaxed structure and formation energy", "method": {"name": "r²SCAN", "program": "dft", "known_error": "On alloys and other crystals with few anions or none in our tests, it missed measured formation enthalpies by 0.05 eV per atom and volumes by 1.5% on average. Its competing phases and elements may have used one too. Put on one zero, their energies agreed within 0.13 meV per atom in nine of ten, but about one magnetic run in fifty ended in another state."}, "notes": ["A learned potential took the relaxation's first steps, and DFT finished it. No distortion of lower symmetry was looked for, except any that an order of spins or orbitals brings, so the crystal may be unstable against one.", "The values with spin–orbit coupling rest on a further run, with no atom moved and the spins started along c. All the others leave it out.", "The hull is built from a list of measured and predicted phases of these elements, in the same method. Most of those were relaxed by a learned potential and then loosely by DFT, which in a few left the potential's cell as it was.", "In our tests the cohesive energies of 22 transition metals missed by 0.4 eV per atom on average, and a compound carries its elements' errors in proportion.", "The states at the Fermi level are averaged over about 0.1 eV.", "A label such as Y1 counts that element's sites, in the structure's order.", "r²SCAN puts grey tin, the reference for Sn, about 0.1 eV per atom too far below white tin, the metal (against the real difference in Mehl et al., arXiv:2010.07168). So a metal's formation energy can be about 0.1 eV too high for each Sn atom, as our fit to measured intermetallics also finds, with a wide scatter. That changes its energy above the hull only where elemental Sn is a competing phase."], "caution": "Some of these results are doubtful; see the notes after them.", "values": {"formation_energy_eV_per_atom": -0.866, "energy_above_hull_meV_per_atom": 0, "cohesive_energy_eV_per_atom": 4.66, "band_gap_eV": 0.0, "states_at_fermi_level_per_eV_per_atom": 0.51, "unenhanced_sommerfeld_coefficient_mJ_per_K2_per_mol_of_atoms": 1.19, "density_g_per_cm3": 5.8, "volume_Å3_per_atom": 28.64, "magnetic_order": "ferromagnetic", "kind_of_order_is_decided_in_this_method": false, "net_moment_μB_per_formula_unit": 0.34, "formation_energy_with_spin_orbit_eV_per_atom": -0.868, "band_gap_with_spin_orbit_eV": 0.0, "dimensions_of_bonding": 3, "is_polar": false, "nearest_neighbours_Å": {"Y–Sn": 3.08}, "neighbours": {"Y1": "6 Sn at 3.21 Å and 8 Y (2 at 3.30 and 6 at 3.85 Å)", "Y2": "5 Sn (2 at 3.08, 1 at 3.28 and 2 at 3.57 Å) and 10 Y (2 at 3.72, 4 at 3.85 and 4 at 3.94 Å)", "Sn": "9 Y at 3.08 to 3.57 Å"}, "shortest_distances_of_other_pairs_Å": {"Sn–Sn": 3.8}, "lowest_mixture_of_other_formulas": [{"formula": "Y2Sn", "space_group": "Pnma", "share_of_atoms": 0.562, "formation_energy_eV_per_atom": -0.7, "structure_is_from": "OQMD"}, {"formula": "Y4Sn3", "space_group": "I-43d", "share_of_atoms": 0.438, "formation_energy_eV_per_atom": -0.887, "structure_is_by_analogy": true}], "energy_above_that_mixture_meV_per_atom": -84}, "measured": ["Measured at an unlisted temperature: a = 8.902 Å and c = 6.536 Å (Acta Chemica Scandinavica 18, 2394, 1964; COD 1527516). The relaxed volume is 2.1% larger. In the measured cell, the relaxed fractional coordinates put every atom within 0.09 Å of its measured place.", "Measured: formation enthalpy -582.4 kJ/mol (calorimetry).", "Measured: volume 28.03 Å³/atom (diffraction)."], "structure": {"cell": {"a": 8.956, "c": 6.595}, "sites": [["Y", "4d", "1/3", "2/3", 0], ["Y", "6g", 0.24, 0, 0.25], ["Sn", "6g", 0.6059, 0, 0.25]], "relaxed_in": "r²SCAN", "before_relaxation": {"source": "a measured one from the Crystallography Open Database", "space_group": "P6_3/mcm", "cell": {"a": 8.902, "c": 6.536}, "sites": [["Y", "4d", "1/3", "2/3", 0], ["Y", "6g", 0.25, 0, 0.25], ["Sn", "6g", 0.61, 0, 0.25]]}}, "notes_on_the_results": {"notes": ["The formation energy is relative to hcp Y (ferromagnetic in r²SCAN, unlike the real metal; the moments lower it by about 40 meV per atom) and grey Sn.", "Learned potentials relaxed some other structures of this formula and put them higher, and DFT didn't calculate them. The nearest is in space group I4/mcm, and is estimated to lie about 70 meV per atom higher.", "The relaxed crystal is itself among the listed phases, one from the Materials Project, and the Materials Project or the COD lists a sample in its space group.", "The magnetic order is undecided, since the lowest states are too close to rank with confidence. DFT often gives a metal weak moments that the real one lacks, so this one's may not be real.", "Its states at the Fermi level have no value with spin–orbit coupling, since the ground state and the further runs with it and without it don't all have the same net moment, which may or may not be the coupling's doing."]}, "run_times": {"relaxation_and_ground_state": ["r²SCAN single point, 2 runs (16 atoms): 11 s (150 k-points, light settings) and 27 s (36 k-points, spin-polarised) on 4 vCPUs (AMD EPYC).", "r²SCAN single point, 10 runs: from 11 s (16 atoms, 288 k-points) to 46 s (32 atoms, 75 k-points, spin-polarised, light settings) on 16 vCPUs (AMD EPYC), summing to 4.2 min.", "r²SCAN relaxation (16 atoms, 150 k-points, 4 steps): 10 s on 16 vCPUs (AMD EPYC).", "r²SCAN single point with band energies (16 atoms, 288 k-points, bands at 68 k-points, spin-polarised): 51 s on 16 vCPUs (AMD EPYC).", "r²SCAN single point with density of states (16 atoms, 80 k-points, 640-point k-mesh for the density of states, spin-polarised): 23 s on 16 vCPUs (AMD EPYC).", "r²SCAN+SOC single point with density of states (16 atoms, 80 k-points, 640-point k-mesh for the density of states): 4.9 min on 16 vCPUs (AMD EPYC).", "Together these used 2.8 vCPU-hours."]}}